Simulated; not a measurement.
{"formula": "BaAlNpO6", "space_group": "P312", "property": "relaxed structure and formation energy", "method": {"name": "r²SCAN", "program": "dft", "known_error": "On compounds of Pa to Cm in our tests, with or without rVV10, it missed over 50 measured formation enthalpies by 0.07 to 0.08 eV per atom and 147 volumes by 2.2% on average."}, "notes": ["A learned potential took the relaxation's first steps, and DFT finished it. No distortion of lower symmetry was looked for, except any that an order of spins or orbitals brings, so the crystal may be unstable against one.", "The values with spin–orbit coupling rest on a further run, with no atom moved. All the others leave it out. With Pa to Cm we haven't tested the coupling's effect on the formation energy against measurement, and it can differ much between functionals and between programs.", "The hull is built from a list of measured and predicted phases of these elements, in the same method. Most of those were relaxed by a learned potential and then loosely by DFT, which in a few left the potential's cell as it was.", "In our tests the cohesive energies of Th to Cm missed by up to 1 eV per atom.", "The formation energy is relative to bcc Ba, fcc Al, α-Np and O₂ molecules.", "Our list of phases has no other structure of this formula, so none was compared.", "Neptunium has no stable isotope, so this crystal is radioactive.", "Where empty 5f levels set the gap, that in r²SCAN can be far narrower than a hybrid functional's, and we haven't tested it against measurement.", "With spin–orbit coupling a gap in r²SCAN is usually too narrow, so it needn't be nearer the real one than the gap without."], "structure": {"cell": {"a": 5.257, "c": 5.779}, "sites": [["Ba", "1a", 0, 0, 0], ["Al", "1d", "1/3", "2/3", 0.5], ["Np", "1f", "2/3", "1/3", 0.5], ["O", "6l", 0.0134, 0.3881, 0.6878]], "relaxed_in": "r²SCAN", "before_relaxation": {"source": "a calculated one from the Alexandria database", "space_group": "P312", "cell": {"a": 5.306, "c": 5.839}, "sites": [["Ba", "1a", 0, 0, 0], ["Al", "1d", "1/3", "2/3", 0.5], ["Np", "1f", "2/3", "1/3", 0.5], ["O", "6l", 0.0127, 0.3883, 0.6881]]}}, "values": {"formation_energy_eV_per_atom": -2.969, "energy_above_hull_meV_per_atom": 142, "cohesive_energy_eV_per_atom": 5.97, "band_gap_eV": 1.29, "gap_is_direct": false, "least_direct_gap_eV": 1.37, "density_g_per_cm3": 5.97, "volume_Å3_per_atom": 15.37, "magnetic_order": "none", "formation_energy_with_spin_orbit_eV_per_atom": -3.016, "band_gap_with_spin_orbit_eV": 0.95, "least_direct_gap_with_spin_orbit_eV": 1.01, "dimensions_of_bonding": 3, "is_polar": false, "nearest_neighbours_Å": {"Al–O": 1.92, "Np–O": 2.01, "Ba–O": 2.7}, "neighbours": {"Ba": "6 O at 2.70 Å [BaO₆ octahedron, angles 80 to 102°]", "Al": "6 O at 1.92 Å [AlO₆ octahedron, angles 81 to 97°]", "Np": "6 O at 2.01 Å [NpO₆ octahedron, angles 77 to 97°]", "O": "1 Al at 1.92 Å, 1 Np at 2.01 Å and 1 Ba at 2.70 Å"}, "shortest_distances_of_other_pairs_Å": {"Al–Np": 3.03}, "lowest_mixture_of_other_formulas": [{"formula": "BaNpO4", "space_group": "Pbcm", "share_of_atoms": 0.667, "formation_energy_eV_per_atom": -3.286, "structure_is_from": "the Materials Project"}, {"formula": "Al2O3", "space_group": "R-3c", "share_of_atoms": 0.278, "formation_energy_eV_per_atom": -3.308, "structure_is_from": "the Materials Project"}, {"formula": "O2", "space_group": "C2/m", "share_of_atoms": 0.056, "formation_energy_eV_per_atom": -0.028, "structure_is_from": "the Materials Project"}], "energy_above_that_mixture_meV_per_atom": 142}, "notes_on_the_results": {"notes": ["Through its 6 O, Ba shares corners with 6 Al and 6 Np. Through its 6 O, Al shares edges with 3 Np, and corners with 6 Ba. Through its 6 O, Np shares edges with 3 Al, and corners with 6 Ba.", "No moments survive from a start with parallel spins.", "The band gap is indirect, from Γ to A. The least direct gap lies at Γ."]}, "run_times": {"relaxation_and_ground_state": ["The learned potential PET-OMat, first guess at the structure, which DFT may not use (9 atoms): 6 s on 4 vCPUs (AMD EPYC).", "r²SCAN single point, 3 runs (9 atoms): from 7 s (4×4×4 k-mesh) to 34 s (81 k-points, spin-polarised) on 4 vCPUs (Intel Xeon), summing to 62 s.", "r²SCAN single point (9 atoms, 81 k-points, spin-polarised): 26 s on 16 vCPUs (Intel Xeon).", "r²SCAN relaxation (9 atoms, 81 k-points, 4 steps): 29 s on 4 vCPUs (Intel Xeon).", "r²SCAN single point with band energies, 2 runs (9 atoms, 81 k-points): 12 s (bands at 12 k-points) and 27 s (bands at 67 k-points) on 4 vCPUs (Intel Xeon).", "r²SCAN+SOC single point with band energies (9 atoms, 4×4×4 k-mesh, bands at 10 k-points): 43 s on 4 vCPUs (Intel Xeon).", "r²SCAN+SOC single point with band energies (9 atoms, 4×4×4 k-mesh, with a search for the band edges over many further k-points): 72 s on 16 vCPUs (Intel Xeon).", "Together these used 38 vCPU-minutes."]}}